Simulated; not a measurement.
{"formula": "LuRu3B2", "space_group": "P6/mmm", "property": "orbital make-up of the electronic states", "method": {"name": "r²SCAN, with Löwdin's projections of the states", "program": "our DFT code", "known_error": "In our tests on 61 crystals, our DFT code and VASP agreed within 0.05 eV on a centre and 1 point on a share nine times in ten, but another choice of orbitals often changes a share by 10 to 60% of itself, and typically moves a centre by 0.1 eV, or by 0.3 for an early metal's d and 0.7 for a metal's p."}, "notes": ["Our DFT code projects the states on free atoms' orbitals, made orthogonal by Löwdin's method, and our own script averages over energy, so counts and shares are approximate.", "A shell's centre is the mean energy of the middle 80% of its filled states, over all its element's atoms, and its marks are the means around their 10% and 90% points. Its count includes its share of the bonds, so a formally empty shell has one too.", "Energies are from the Fermi level, and states are counted down to −12 eV, or −17 for Lu 5d and B 2p. A shell may have gaps between its marks, so its centre is a mean and needn't be a level. Weight in a distant band can pull a mark far out, and the centre too.", "Densities of states are of both spins, and are converged to about 5%, except beside narrow peaks and in dips. Those at the Fermi level are averaged over about 0.1 eV, so beside a steep edge they take in its tail.", "The rest of the states lies in shells that aren't named, such as most elements' outer s, or in no orbital, as between the atoms. Most metals' empty p shells aren't projected on, so their neighbours' counts and shares take in part of that weight.", "The d shell of Lu is wide enough to take in part of the neighbours' states, so its weight in the filled states and at the Fermi level can be too high.", "r²SCAN puts Lu's filled 4f levels too high, so their centre is too shallow.", "These states are calculated without spin–orbit coupling, which would split Lu 4f."], "values": {"filled_shells": {"Lu 5d": {"electrons_per_atom": 2.0, "centre_eV": -2.48, "lower_mark_eV": -6.4, "upper_mark_eV": -0.6}, "Lu 4f": {"electrons_per_atom": 14.0, "centre_eV": -4.48, "lower_mark_eV": -4.6, "upper_mark_eV": -4.4}, "Ru 4d": {"electrons_per_atom": 7.2, "centre_eV": -2.71, "lower_mark_eV": -5.9, "upper_mark_eV": -0.5}, "B 2p": {"electrons_per_atom": 2.4, "centre_eV": -4.0, "lower_mark_eV": -6.1, "upper_mark_eV": -1.3}}, "states_at_the_fermi_level_per_eV_per_atom": 0.59, "mean_states_per_eV_per_atom_in_ranges_from_the_fermi_level": {"−1.5 to 0 eV": 0.99, "−0.3 to 0 eV": 0.68, "0 to 0.3 eV": 0.58, "0 to 1.5 eV": 0.37}, "shares_at_the_fermi_level_percent": {"Ru 4d": 86, "B 2p": 7, "Lu 5d": 4, "the rest": 3}, "states_at_the_fermi_level_per_eV_per_atom_of_its_element": {"Lu 5d": 0.13, "Lu 4f": 0.007, "Ru 4d": 1.01, "B 2p": 0.12}}, "structure": {"cell": {"a": 5.442, "c": 3.005}, "sites": [["Lu", "1a", 0, 0, 0], ["Ru", "3g", 0.5, 0, 0.5], ["B", "2c", "1/3", "2/3", 0]], "relaxed_in": "r²SCAN", "starting_structure": "a measured one from the Crystallography Open Database"}, "ground_state": {"method": "r²SCAN", "program": "our DFT code", "energy_above_hull_meV_per_atom": 35, "magnetic_order": "none"}, "notes_on_the_results": {"notes": ["Within 1.5 eV of the Fermi level the density of states, per eV and atom and averaged over about 0.1 eV, is highest (1.38) at −1.15 eV. It stays above half of that from −1.53 to −0.18 eV. Within 1.5 eV of the Fermi level it is lowest (0.18) at +0.90 eV."]}, "run_times": {"this_property": ["Our DFT code, r²SCAN single point with density of states (6 atoms, 768 k-points, 4,312-point k-mesh for the density of states): 18 s on 4 vCPUs (AMD EPYC)."]}}